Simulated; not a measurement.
{"series": "Al(CH3CH(CH2)CH3)2* + CuI* → Al(CH3CH(CH2)CH3)2I* + Cu* (CH3CH(CH2)CH3 is isobutyl, C4H9), on the clean faces of conductors", "what_changes": "the face", "about": "These values are gathered from the members' own records, and the series may have further members that aren't given here. A pair of members is compared in the methods that have both. The methods disagree on it if two put it in opposite orders, each by more than any stated margin, and it's otherwise too close to tell if one is within that margin. Signs are counted likewise. A percentage is null where the mean size is within the margin. Agreement between methods doesn't show that they're right.", "quantities": [{"quantity": "the reaction's energy, in eV", "methods_and_checks": ["Plane-wave PAW DFT. rev-vdW-DF2 made the structures and vibrations, from starts that learned potentials proposed, and r²SCAN+rVV10, optB88-vdW and RPBE are single points on those structures. optB88-vdW is close kin to rev-vdW-DF2, so their agreement shows little, and RPBE has no dispersion, so it binds large fragments too weakly. A star marks what is adsorbed. Each fragment is alone in its cell on a clean face, where a film that grows is crowded and rough. Energies are electronic, with no zero-point energy unless they say so. Against 9 binding energies of H, O and small molecules on Ru, Rh and Ir, derived from measurements, the mean absolute error was 0.33 eV (29% of the mean size) in rev-vdW-DF2, 0.49 (43%) in r²SCAN+rVV10, 0.33 (29%) in optB88-vdW and 0.29 (25%) in RPBE. In rev-vdW-DF2, all of them were too strong. RPBE's error is mostly that of NH₃ and two alkanes, which it binds too weakly or not at all. In rev-vdW-DF2, 7 differences between them of over 0.2 eV (0.61 on average) were 25% off, and 100% had the right sign. So rev-vdW-DF2 missed our pass mark (0.2 eV and 25%, with differences under 50% off and 85% right in sign). Trends between faces are barely tested. No measured case had a halogen, a precursor or a large ligand, or was on Mo or a compound. In all 26 whole reactions that were checked against tabulated enthalpies (of metal halides, carbonyls and RuO₄), all four methods put the way from the gaseous precursor to the film too far uphill, by a mean 1.6 to 1.9 eV a molecule (47% to 57% of the mean size). Their spread doesn't show this error, and how it's shared among the steps is unknown."], "members": [{"member": "η₂-CuAl(001)", "rev-vdW-DF2": 0.31, "r²SCAN+rVV10": 0.41, "optB88-vdW": 0.25, "RPBE": 0.33}, {"member": "θ-CuAl₂(001)", "note": "Cu* moves distant atoms of the slab by up to 0.63 Å, so its energy may include a change of the face itself.", "rev-vdW-DF2": 0.04, "r²SCAN+rVV10": -0.13, "optB88-vdW": 0.03, "RPBE": 0.35}, {"member": "θ-CuAl₂(101)", "rev-vdW-DF2": 0.21, "r²SCAN+rVV10": 0.24, "optB88-vdW": 0.19, "RPBE": 0.1}], "agreement": {"margin": 0.05, "all methods but RPBE": {"on_each_member's_sign": {"agree": 2, "disagree": 0, "too_close_to_tell": 1}, "on_each_pair's_order": {"agree": 3, "disagree": 0}}, "all methods": {"on_each_member's_sign": {"agree": 2, "disagree": 1}, "on_each_pair's_order": {"agree": 1, "disagree": 1, "too_close_to_tell": 1}}, "r²SCAN+rVV10 against rev-vdW-DF2": {"on_each_member's_sign": {"agree": 2, "disagree": 0, "too_close_to_tell": 1}, "on_each_pair's_order": {"agree": 3, "disagree": 0}, "mean_difference": -0.0133, "mean_absolute_difference_as_percent_of_the_mean_size": 53.6, "mean_absolute_difference_in_changes_between_members_as_percent_of_their_mean_size": 100.0}, "optB88-vdW against rev-vdW-DF2": {"on_each_member's_sign": {"agree": 2, "disagree": 0, "too_close_to_tell": 1}, "on_each_pair's_order": {"agree": 3, "disagree": 0}, "mean_difference": -0.03, "mean_absolute_difference_as_percent_of_the_mean_size": 16.1, "mean_absolute_difference_in_changes_between_members_as_percent_of_their_mean_size": 18.5}, "RPBE against rev-vdW-DF2": {"on_each_member's_sign": {"agree": 2, "disagree": 0, "too_close_to_tell": 1}, "on_each_pair's_order": {"agree": 1, "disagree": 1, "too_close_to_tell": 1}, "mean_difference": 0.0733, "mean_absolute_difference_as_percent_of_the_mean_size": 78.6, "mean_absolute_difference_in_changes_between_members_as_percent_of_their_mean_size": 155.6}}}, {"quantity": "the barrier, as the rise from the reactants to the highest of them, the top and the products, in eV", "methods_and_checks": ["Plane-wave PAW DFT. rev-vdW-DF2 made the structures and vibrations, from starts that learned potentials proposed, and r²SCAN+rVV10, optB88-vdW and RPBE are single points on those structures. optB88-vdW is close kin to rev-vdW-DF2, so their agreement shows little, and RPBE has no dispersion, so it binds large fragments too weakly. A star marks what is adsorbed. Each fragment is alone in its cell on a clean face, where a film that grows is crowded and rough. Energies are electronic, with no zero-point energy unless they say so. Against 15 barriers of small molecules on Ru, Rh, Ir and NiAl, derived from measurements (three are those of functionals that match molecular beams, one of them RPBE), the mean absolute error was 0.41 eV (46% of the mean size) in rev-vdW-DF2, 0.50 (55%) in r²SCAN+rVV10, 0.35 (39%) in optB88-vdW and 0.16 (18%) in RPBE. On average rev-vdW-DF2 put the 7 from the gas 0.56 eV (77%) too low, the 5 splittings on the surface 0.29 eV (31%) too low and the 3 recombinations 0.28 eV (22%) too high. In rev-vdW-DF2, 29 differences between them of over 0.2 eV (0.87 on average) were 58% off, and 86% had the right sign. So rev-vdW-DF2 missed our pass mark (0.2 eV and 25%, with differences under 50% off and 85% right in sign). RPBE met it. Trends between faces are barely tested. No measured case had a halogen, a precursor or a large ligand, or was on Mo or a silicide. In all 26 whole reactions that were checked against tabulated enthalpies (of metal halides, carbonyls and RuO₄), all four methods put the way from the gaseous precursor to the film too far uphill, by a mean 1.6 to 1.9 eV a molecule (47% to 57% of the mean size). Their spread doesn't show this error, and how it's shared among the steps is unknown."], "members": [{"member": "η₂-CuAl(001)", "rev-vdW-DF2": 0.59, "r²SCAN+rVV10": 0.75, "optB88-vdW": 0.49, "RPBE": 0.69}, {"member": "θ-CuAl₂(001)", "note": "Cu* moves distant atoms of the slab by up to 0.63 Å, so its energy may include a change of the face itself. ", "r²SCAN+rVV10": 0.84, "optB88-vdW": 0.92, "RPBE": 1.07}, {"member": "θ-CuAl₂(101)", "note": "On the lowest proposed path DFT couldn't converge this step's saddle, so the barrier is only an estimate, which may be too high or too low.", "rev-vdW-DF2": 0.24, "r²SCAN+rVV10": 0.35, "optB88-vdW": 0.22, "RPBE": 0.4}]}]}